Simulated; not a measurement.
{"series": "Interstitial C at the dislocations of diamond", "what_changes": "the dislocation", "about": "These values are gathered from the members' own records, and the series may have further members that aren't given here. A pair of members is compared in the methods that have both. The methods disagree on it if two put it in opposite orders, each by more than any stated margin, and it's otherwise too close to tell if one is within that margin. Signs are counted likewise. A percentage is null where the mean size is within the margin. Agreement between methods doesn't show that they're right.", "quantities": [{"quantity": "the binding energy at the best place found, with the Fermi level at mid-gap unless a note says otherwise, in eV (positive for attraction)", "methods_and_checks": ["Plane-wave PAW DFT, on periodic arrays of dislocations 1 to 4 nm apart. r²SCAN relaxed the structures, and the other methods are single points. This kind of calculation missed its small check against measurements. In Si, r²SCAN binds neutral O 44% and neutral B 90% more strongly than measured, and neutral Au 53% more weakly, though measurements average over sites. A weaker check of sites, mostly against images of nitride alloys, passed with 9 of 10: in eight cases in GaN, AlN and diamond (four from one experiment) r²SCAN puts the solute on the observed side of the core, as its size alone would, and in GaN it picks the dislocation that gathers more Al, but not the one that gathers more Mg. Binding energies in other hosts, and the charge levels, are unchecked."], "members": [{"member": "30° Shockley partial", "r²SCAN": 4.72, "HSE06": 4.96, "dielectric-dependent r²SCAN hybrid": 4.73}, {"member": "90° Shockley partial (double period)", "note": "Its record lists doubts.", "r²SCAN": 7.32, "HSE06": 7.3, "dielectric-dependent r²SCAN hybrid": 7.43}, {"member": "Frank partial of interstitial type", "note": "Its record lists doubts.", "r²SCAN": 10.51, "HSE06": 10.64, "dielectric-dependent r²SCAN hybrid": 10.8}, {"member": "perfect 60° dislocation (glide set)", "r²SCAN": 8.15, "HSE06": 8.14, "dielectric-dependent r²SCAN hybrid": 8.3}, {"member": "Lomer edge dislocation", "note": "Its record lists doubts.", "r²SCAN": 6.19, "HSE06": 6.23, "dielectric-dependent r²SCAN hybrid": 6.31}], "agreement": {"margin": 0.03, "all methods": {"on_each_member's_sign": {"agree": 5, "disagree": 0}, "on_each_pair's_order": {"agree": 10, "disagree": 0}}, "HSE06 against r²SCAN": {"on_each_member's_sign": {"agree": 5, "disagree": 0}, "on_each_pair's_order": {"agree": 10, "disagree": 0}, "mean_difference": 0.076, "mean_absolute_difference_as_percent_of_the_mean_size": 1.2, "mean_absolute_difference_in_changes_between_members_as_percent_of_their_mean_size": 4.9}, "dielectric-dependent r²SCAN hybrid against r²SCAN": {"on_each_member's_sign": {"agree": 5, "disagree": 0}, "on_each_pair's_order": {"agree": 10, "disagree": 0}, "mean_difference": 0.136, "mean_absolute_difference_as_percent_of_the_mean_size": 1.8, "mean_absolute_difference_in_changes_between_members_as_percent_of_their_mean_size": 4.4}}}]}